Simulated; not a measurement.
{"formula": "Ir2ZnIn4", "space_group": "R-3m", "property": "electric field gradients and quadrupole couplings", "method": {"name": "r²SCAN", "program": "dft", "known_error": "These runs use's own PAW data, which differ from the ground state's."}, "notes": ["The gradients are for atoms at rest. Vzz is the tensor's principal value of largest size. A coupling is the size of eQVzz/h, for the isotope's tabulated quadrupole moment Q (Stone, IAEA, INDC(NDS)-0833, 2021). A site's number counts its element's sites in the structure's order.", "Spin–orbit coupling is left out, which can move the gradients at and beside Ir and In. In our tests it moved some heavy elements' by next to nothing, and Bi's in Bi₂Se₃ by over half.", "At Zn, In1 and In2, a coarser mesh of k-points may change the gradient by up to a quarter, or by 0.04 × 10²¹ V/m² where it is small."], "caution": "Some of these results are doubtful; see the notes after them.", "values": {"sites": {"Ir": {"Vzz_1e21_V_per_m2": -5.26, "asymmetry": 0.0, "Vzz_axis": "along c (towards a neighbouring Zn)", "isotope": "191Ir", "quadrupole_coupling_size_MHz": 104, "highest_NQR_line_MHz": 51.9}, "Zn": {"Vzz_1e21_V_per_m2": -14.3, "asymmetry": 0.0, "isotope": "67Zn", "quadrupole_coupling_size_MHz": 42.3, "highest_NQR_line_MHz": 12.7}, "In1": {"Vzz_1e21_V_per_m2": -1.26, "asymmetry": 0.0, "isotope": "115In", "quadrupole_coupling_size_MHz": 23.4, "highest_NQR_line_MHz": 3.91}, "In2": {"Vzz_1e21_V_per_m2": 23.0, "asymmetry": 0.0, "isotope": "115In", "quadrupole_coupling_size_MHz": 430, "highest_NQR_line_MHz": 71.7}}}, "structure": {"cell": {"a": 4.471, "c": 26.351}, "sites": [["Ir", "6c", 0, 0, 0.0934], ["Zn", "3a", 0, 0, 0], ["In", "6c", 0, 0, 0.1995], ["In", "6c", 0, 0, 0.3973]], "relaxed_in": "r²SCAN", "starting_structure": "a calculated one from the Alexandria database"}, "ground_state": {"method": "r²SCAN", "program": "dft", "energy_above_hull_meV_per_atom": 74, "magnetic_order": "none"}, "notes_on_the_results": {"notes": ["At Ir, a coarser mesh of k-points changes the gradient by 8%.", "By Löwdin's projections in the DFT code, Ir's d orbitals hold 8.33 electrons, and dxy + dx²−y² − (dxz + dyz)/2 − dz² is +0.03, with z along the axis of Vzz. These counts move charge from anions to cations, so they compare only between sites with like neighbours, and to about 0.03 electron. A positive imbalance makes Vzz more positive, but uneven p orbitals, which aren't counted, often outweigh it.", "The gradient at Ir is less sure than the known error says."]}, "run_times": {"this_property": ["r²SCAN single point with electric field gradients (7 atoms, 2,916 k-points): 64 s on 4 vCPUs (Intel Xeon).", "r²SCAN single point with electric field gradients on a coarser k-mesh as a check (7 atoms, 1,372 k-points): 18 s on 4 vCPUs (Intel Xeon).", "r²SCAN single point (7 atoms, 722 k-points): 21 s on 4 vCPUs (AMD EPYC).", "Together these used 6.9 vCPU-minutes."]}}